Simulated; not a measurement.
{"formula": "Mn3ZnN", "space_group": "Pm-3m", "property": "magnetic ground state among collinear orders", "method": {"name": "r²SCAN", "program": "dft", "known_error": "On metals of V to Ni other than oxides and halides in our tests, it told rightly whether a magnet has a net moment or is an antiferromagnet in 82 of 96, made strong magnets' net moments 14% too large on average, and gave moments to 13 of 22 that have no magnetic order."}, "notes": ["The moments are spins alone, and a site's is that within a sphere whose radius is about 0.4 of its atom's shortest bond.", "r²SCAN can give a metal moments that are too large, or that the real one lacks, and can choose the wrong order.", "r²SCAN's large moments on Mn made several metals' volumes over 5% too large in our tests."], "caution": "Some of these results are doubtful; see the notes after them.", "values": {"magnetic_order": "antiferromagnetic", "kind_of_order_is_decided_in_this_method": true, "net_moment_μB_per_formula_unit": 0.0, "site_moments_μB": {"Mn": [3.02, -3.02], "Zn": [0.09, -0.09], "N": [0.1, -0.1, 0.0]}, "list_of_orders": [{"order": "the ground state's order (spins opposed in 1/4 of the Mn–Mn pairs at 2.80 Å and half of the bridged Mn–Mn pairs at 3.96 Å)", "energy_meV_per_magnetic_atom": -13.3}, {"order": "parallel spins", "energy_meV_per_magnetic_atom": 0}, {"order": "spins opposed in 2/3 of the Mn–Mn pairs at 2.80 Å and none of the bridged Mn–Mn pairs at 3.96 Å", "energy_meV_per_magnetic_atom": 6.6}, {"order": "spins opposed in half of the Mn–Mn pairs at 2.80 Å and all of the bridged Mn–Mn pairs at 3.96 Å", "energy_meV_per_magnetic_atom": 45}]}, "structure": {"cell": {"a": 3.942}, "sites": [["Mn", "3c", 0, 0.5, 0.5], ["Zn", "1a", 0, 0, 0], ["N", "1b", 0.5, 0.5, 0.5]], "relaxed_in": "r²SCAN", "starting_structure": "a measured one from the Crystallography Open Database"}, "measured": ["The measured magnetic order is antiferromagnetic, by neutron diffraction, with two collinear sublattices orthogonal to each other, at low temperature (Fruchart et al., Le Journal de Physique Colloques, 1971).", "A real order can be non-collinear, or repeat over a longer distance than any of the few arrangements that are calculated."], "ground_state": {"method": "r²SCAN", "program": "dft", "energy_above_hull_meV_per_atom": 0}, "notes_on_the_results": {"notes": ["By their coarse meshes of k-points, the list's energies can be several meV off.", "Spins are opposed in 1/4 of the Mn–Mn pairs at 2.79 Å and in half at 3.94 Å. The spins form (111) layers 2.3 Å apart, two up and two down. The pairs that N bridges at over 140° are Mn–N–Mn at 3.94 Å (180°), half opposed.", "This is the lowest state found from six collinear starts. The list's distances and energies, per Mn, are from rougher runs with fewer k-points, on the structure relaxed from parallel spins. With the two compared states relaxed and with the full k-points, this state lies 23 meV per Mn below parallel spins. The list leaves out further states, from +12.1 up.", "In its magnetic order, a distortion strains the crystal by up to 1.1% and shifts atoms by up to 0.04 Å, which is averaged out in the structure that is given."]}}